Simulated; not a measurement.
{"formula": "YbIn2P2", "space_group": "R-3m", "property": "plasma frequency and Fermi velocity", "method": {"name": "r²SCAN", "program": "The DFT code and BoltzTraP2 26.3.1", "known_error": "In our tests on 28 metals, its plasma frequencies missed the measured ones by 13% in the median and were mostly too high, most of all in the magnets Fe and FeSn, at 1.7 and 2.6 times the measured."}, "notes": ["BoltzTraP2 interpolated the bands from 564 irreducible k-points. The sums over the Fermi surface are at 300 K, without spin–orbit coupling. The plasma frequency is Drude's, unscreened. All electrons are taken to have one mean free path λ, which isn't calculated. Correlations that make electrons heavier are left out.", "The remaining notes are on the crystal's structure and ground state.", "r²SCAN binds trivalent Yb too weakly, by about 0.6 eV for each Yb atom beyond its usual error, and divalent YbCl₂ by 0.4, in our tests against measurement."], "caution": "Some of these results are doubtful; see the notes after them.", "structure": {"cell": {"a": 4.044, "c": 25.73}, "sites": [["Yb", "3a", 0, 0, 0], ["In", "6c", 0, 0, 0.4457], ["P", "6c", 0, 0, 0.2674]], "relaxed_in": "r²SCAN", "starting_structure": "a calculated one from the Alexandria database"}, "values": {"plasma_frequency_eV": 0.81, "rms_fermi_velocity_1e5_m_per_s": 3.33, "resistivity_times_mean_free_path_1e-16_ohm_m2": 270, "lowest_plasma_frequency_eV": 0.69, "highest_plasma_frequency_eV": 1.02, "resistivity_times_mean_free_path_along_best_axis_1e-16_ohm_m2": 178, "resistivity_times_mean_free_path_along_worst_axis_1e-16_ohm_m2": 365}, "ground_state": {"method": "r²SCAN", "program": "dft", "energy_above_hull_meV_per_atom": 0, "magnetic_order": "none"}, "notes_on_the_results": {"notes": ["The plasma frequency is 0.69 eV in the ab plane and 1.02 along c, with a root mean square of 0.81. On their own k-mesh, these sums have 0.055 states per eV and atom at the Fermi level.", "The resistivity times λ is 365 × 10⁻¹⁶ Ω m² in the ab plane and 178 along c, with a harmonic mean of 270.", "r²SCAN puts ytterbium's filled 4f states too high, so the real crystal may be a semiconductor, with no Fermi surface.", "In this method it has few carriers, whose number rests on a slight overlap of the bands, so these figures are only rough.", "The remaining notes are on the crystal's structure and ground state.", "r²SCAN puts ytterbium's filled 4f states too high, which often closes a gap. In that functional the crystal's electrons nearly fill whole bands, so the real one may well be a semiconductor.", "Spin–orbit coupling takes the ground state's density of states at the Fermi level from 0.06 to 0.81 per eV per atom. So large a change may come from a sharp peak, and is then unreliable."]}, "run_times": {"this_property": ["r²SCAN single point with band energies, 4 runs (5 atoms, 432 k-points): from 14 s (bands at 80 k-points) to 31 s (bands at 320 k-points) on 4 vCPUs (Intel Xeon), summing to 77 s.", "r²SCAN single point with band energies (5 atoms, 432 k-points, bands at 564 k-points): 7 s on 16 vCPUs (Intel Xeon).", "BoltzTraP2, band interpolation and Boltzmann transport, 3 runs (5 atoms): from 9 s (8 bands, 80 irreducible k-points) to 15 s (9 bands, 564 irreducible k-points) on 4 vCPUs (Intel Xeon), summing to 37 s.", "Together these used 9.5 vCPU-minutes."]}}